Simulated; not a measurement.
{"material": "amorphous As₅₀Sb₁₄Se₃₆", "nominal_atomic_percent": {"As": 50.0, "Sb": 14.0, "Se": 36.0}, "how_its_cells_were_made": "A learned potential (a NEP) cooled 6 melts of about 100 atoms (starting temperature 1200 K) at 0.7 K/ps, under 0.3 GPa, and another, PET-MAD, annealed them. VASP, in r²SCAN+rVV10 without spin, then relaxed each glass's atoms and volume at 0 K. The melts were cooled under a load, which was chosen to bring six trial glasses near their measured densities. So fast a quench leaves more disorder than a real glass has, and the composition may really crystallise or unmix.", "cell": "Number 3 of 6. One cell's values scatter about the glass's.", "atoms_in_the_cell": {"As": 50, "Sb": 14, "Se": 36}, "structure": {"method": "A learned potential's quench, last relaxed in r²SCAN+rVV10 by our DFT code.", "cubic_cell_side_angstrom": 14.175, "positions_angstrom": {"As": [[14.1, 10.09, 0.36], [9.51, 11.39, 5.94], [12.85, 13.59, 2.04], [5.54, 1.83, 5.93], [7.32, 14.12, 12.34], [10.13, 7.62, 9.99], [7.36, 0.09, 5.77], [14.05, 2.19, 6.3], [0.14, 4.84, 2.26], [6.0, 1.1, 14.11], [10.8, 4.8, 12.07], [11.97, 7.81, 2.4], [11.63, 1.77, 6.06], [13.26, 10.85, 3.84], [10.78, 11.13, 10.09], [2.65, 0.18, 10.36], [7.19, 2.87, 11.1], [12.15, 2.47, 0.26], [2.13, 5.63, 0.89], [10.79, 2.52, 8.36], [6.58, 13.1, 3.7], [9.08, 6.16, 0.18], [11.66, 13.52, 13.23], [12.69, 12.98, 7.55], [13.39, 6.72, 10.98], [12.47, 1.78, 2.57], [8.96, 1.85, 12.66], [4.53, 0.21, 3.14], [11.1, 12.09, 4.17], [11.23, 7.26, 12.22], [13.81, 0.91, 8.37], [2.35, 12.12, 11.42], [13.99, 13.44, 14.04], [0.55, 2.59, 3.12], [10.76, 5.66, 2.04], [12.42, 0.23, 11.06], [5.75, 2.39, 3.5], [5.68, 9.5, 12.32], [9.19, 12.89, 9.45], [3.51, 11.04, 9.53], [12.54, 4.84, 0.51], [5.67, 12.11, 9.88], [10.22, 0.85, 10.2], [3.49, 3.61, 1.19], [10.21, 13.32, 7.3], [4.31, 8.89, 10.33], [12.91, 12.27, 9.88], [9.49, 5.19, 9.99], [1.93, 1.71, 1.32], [7.41, 5.36, 11.3]], "Sb": [[6.51, 6.59, 5.12], [8.61, 3.62, 5.4], [5.47, 10.65, 4.28], [8.87, 13.29, 1.82], [0.39, 1.89, 13.32], [3.59, 5.41, 10.67], [13.6, 6.58, 4.22], [3.08, 11.73, 1.06], [2.01, 9.13, 5.85], [6.16, 7.63, 1.46], [6.54, 8.73, 8.74], [10.06, 7.64, 5.46], [2.39, 4.72, 7.34], [11.01, 10.93, 12.75]], "Se": [[4.02, 12.83, 13.03], [7.76, 9.07, 11.13], [0.28, 13.02, 3.73], [2.96, 3.23, 9.38], [3.79, 0.25, 5.44], [4.92, 0.2, 9.5], [2.23, 9.56, 14.12], [8.05, 12.29, 13.71], [8.06, 2.05, 0.8], [2.09, 6.73, 8.96], [4.99, 7.39, 13.3], [8.44, 2.55, 7.78], [2.94, 11.21, 4.55], [6.46, 11.27, 7.77], [5.31, 2.84, 12.62], [1.66, 13.81, 8.21], [8.45, 6.22, 6.95], [4.74, 7.79, 6.41], [5.45, 10.73, 1.6], [14.01, 4.36, 7.34], [1.65, 7.77, 3.66], [5.97, 5.69, 9.37], [13.69, 10.0, 6.01], [8.42, 8.46, 0.45], [9.87, 10.94, 2.44], [12.35, 7.48, 8.93], [13.5, 10.21, 12.23], [8.02, 8.52, 4.12], [1.33, 4.88, 13.01], [12.85, 4.33, 10.86], [7.22, 5.23, 1.43], [13.53, 7.75, 0.58], [8.95, 1.17, 4.34], [10.34, 9.53, 7.2], [3.86, 3.88, 3.56], [11.17, 4.03, 5.39]]}}, "density": {"method": "The volume that VASP's r²SCAN+rVV10 gave after the learned potential's quench.", "known_error": "It was about 4% under the measured density in 32 chalcogenide glasses and films.", "g_per_cm3": 4.84}, "thermal_conductivity": {"method": "Calculated by the harmonic theory of Allen and Feldman, in r²SCAN+rVV10 without spin, by our plane-wave PAW DFT code. That relaxed the cell's atoms again at its volume, to 0.003 eV/Å, and found its force constants by perturbation theory, at 300 eV and Γ. They were interpolated to 4×4×4 wavevectors, with the long-ranged forces of the Born charges. A mode's diffusivity sums its couplings to the others by the heat flux, and we gave that sum's delta function a Gaussian's standard deviation of 0.4 meV, which is four spacings of the lower half of the modes. The modes have Bose–Einstein statistics, and the structure is frozen at every temperature. Anharmonicity, the long free paths of sound waves, any electrons' heat and a film's interfaces are left out.", "known_error": "It usually reads low, and it failed its check on changes. For about 35 chalcogenide glasses and films at room temperature, it gave a median of about 0.75 of the measured value, and 0.6 to 1.15 for eight in ten. Most bulk selenides read about 0.7, as did Ge₂Sb₂Te₅, the best-measured film, while one laboratory's films and two Te-rich glasses mostly read high. It followed the changes among bulk Ge–Ga–Se glasses, but among like tellurides it did worse than assuming none. Other temperatures are unchecked, and many such glasses soften or crystallise below 600 K.", "at_300_k_w_per_m_k": 0.139, "along_x_y_and_z_at_300_k_w_per_m_k": [0.149, 0.141, 0.127], "by_temperature_w_per_m_k": {"100 K": 0.126, "150 K": 0.133, "200 K": 0.136, "250 K": 0.138, "300 K": 0.139, "400 K": 0.14, "500 K": 0.14, "600 K": 0.14}}, "dielectric_response": {"method": "Perturbation theory in r²SCAN+rVV10 by our DFT code, on one shifted k-point, with the ions' part from the harmonic modes at Γ. One soft mode can dominate that part in a cell.", "known_error": "These weren't checked against measurements, and defect levels in a quenched cell's gap can inflate them. In 99 chalcogenide cells the electronic constant was a median 6% above that of a method in VASP, and the static one 9%. In this cell, the program warned that the k-points may be too few for this response.", "electronic_dielectric_constant": 10.6, "static_dielectric_constant": 15.9, "mean_born_charges_e": {"As": 0.46, "Sb": 2.61, "Se": -1.65}}, "run_times": ["r²SCAN+rVV10 relaxation, perturbation theory with a field and Allen–Feldman sums in our DFT code (100 atoms): 939 s on 16 vCPUs (AMD EPYC)."]}